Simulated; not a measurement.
{"formula": "Rb3Sb", "space_group": "P6_3/mmc", "property": "point defect", "of": {"defect": "Sb vacancy"}, "method": {"name": "r²SCAN+rVV10 supercell at one k-point, searched from several starting structures in PBEsol, corrected for its size, and set against HSE06's band edges", "program": "VASP 6.6.1, with our DFT code for the band edges and the permittivity, and pydefect 0.10.1 for the correction", "known_error": "Seven anion vacancies' levels were 0.6 eV from measured ones on average; formation energies were 0.5 eV off for Schottky and Frenkel pairs, nearly all in halides, and a like calculation of neutral oxygen vacancies was 0.8 eV off."}, "notes": ["Charges from +3 to +1 were calculated, in a supercell of 48 atoms whose images lie 10.9 Å apart. There, at one mean-value k-point, away from Γ, VASP relaxed five defect structures with PBEsol, and then, with r²SCAN+rVV10, the best at each charge that the defect held. A relaxation stops, often at its first step in the second functional, once it is predicted to gain under 4 meV more in the first or 8 meV in the second, and that gain is counted. One that runs out of steps may have up to 50 meV left. The size correction (after Kumagai and Oba) uses a static permittivity of 9.8 to 15.9 by axis."], "caution": "Some of these results are doubtful; see the notes after them.", "structure": {"cell": {"a": 6.306, "c": 11.124}, "sites": [["Rb", "2b", 0, 0, 0.25], ["Rb", "4f", "1/3", "2/3", 0.5837], ["Sb", "2c", "1/3", "2/3", 0.25]], "relaxed_in": "r²SCAN+rVV10", "starting_structure": "a calculated one from the Materials Project"}, "values": {"host_band_gap_eV": 0.65, "stable_charges": [2, 1, 0], "further_charges_may_be_stable": true, "transition_levels": [{"charges": "+2/+1", "above_valence_band_eV": 0.21, "below_conduction_band_eV": 0.44}, {"charges": "+1/0", "above_valence_band_eV": 0.63, "below_conduction_band_eV": 0.02, "kind": "shallow donor"}], "formation_energy_with_fermi_level_at_valence_band_top_eV": {"+2": -0.42, "+1": -0.21, "0": 0.42}, "formation_energy_with_fermi_level_in_mid_gap_eV": 0.12, "growth_for_these_energies": {"favours_the_defect": "most", "chemical_potentials_from_elements_at_0_K_eV": {"Sb": -2.06}, "in_equilibrium_with": ["elemental Rb"]}, "opposite_growth": {"chemical_potentials_from_elements_at_0_K_eV": {"Sb": -0.83}, "in_equilibrium_with": ["solid Rb₂Sb (structure by analogy)"], "adds_to_formation_energy_eV": 1.23}, "unpaired_electrons": {"+2": 1, "+1": 0}, "capture_of_a_carrier": {"charge_before": 2, "captures": "electron", "zero_phonon_line_eV": 0.44, "relaxation_energy_eV": 0.14, "mean_phonon_energy_meV": null, "huang_rhys_factor": null, "classical_barrier_to_nonradiative_capture_eV": null, "emission_peak_if_radiative_eV": 0.31, "emission_width_at_300_K_eV": 0.2}}, "ground_state": {"method": "r²SCAN+rVV10", "program": "our DFT code", "energy_above_hull_meV_per_atom": 0, "magnetic_order": "none"}, "notes_on_the_results": {"notes": ["Aligned by the mean electrostatic potential, HSE06's valence-band top lies 0.20 eV below r²SCAN+rVV10's, and its conduction-band bottom 0.05 eV above r²SCAN+rVV10's, whose gap is 0.40 eV with the supercell's settings. These values leave out spin–orbit coupling, which narrows the ground state's gap by 0.03 eV. Unless it is said below, a deep level stays put while those edges move, so its depth changes by that edge's shift.", "The level (+1/0) is shallow: no supercell had that charge, and a hydrogen-like model with a calculated band mass of 0.17 free-electron masses binds it by roughly 0.017 eV.", "At a charge of +2, with one unpaired electron and 37% of the atoms' spin on three Rb and one Sb, its 11 nearest Rb (at first 3.64 to 4.08 Å away) move by up to 0.5 Å outwards and 0.2 Å inwards. At a charge of +1, its 11 nearest Rb (at first 3.64 to 4.08 Å away) move by up to 0.4 Å outwards and 0.3 Å inwards.", "At a charge of +2 the defect can capture an electron from the conduction-band bottom, which frees 0.44 eV. The atoms then move, by 2.7 amu^½ Å in mass-weighted distance, and give 0.14 eV to phonons, so the emission peaks at 0.31 eV. Of that relaxation, 0.09 eV is the correction for the cell's size, mostly for the ions' polarisation beyond it. The motion and its forces are only those within the cell. They relax too little within the cell for the phonons' energy to be told from noise, but by a classical estimate the band is 0.20 eV wide at half its height at 300 K. As it came, that energy is 10 meV, for a Huang–Rhys factor of 13.3, which is only for information. The two states' parabolas cross 0.17 eV up, which is the classical barrier to capture without light. Any error in HSE06's gap passes into these energies. With so little relaxation the barrier can't be told from noise either. In our tests in GaN, this method's emission peaks were 0.15 to 0.9 eV too low.", "No run was made at a charge of 0, so a deeper state there isn't ruled out. No run was made at a negative charge, since the search stops where PBEsol shows no level of the defect's own for more electrons, so such a state isn't ruled out. That near the valence-band top, and at so high a charge, (+2/+1) may not lie in the gap at all, given the error of the correction for the cell's size.", "These numbers aren't settled, and are only for information. With the Fermi level at the valence-band top, the formation energy came out at 0.33 eV at a charge of +3.", "With the Fermi level less than 0.21 eV above the valence-band top its energy is below zero, so it would form until it had pushed the Fermi level back.", "Another form of this crystal is 3 meV per atom lower, so this one may be unstable to a distortion that this supercell can't hold.", "The remaining notes are on the crystal's structure and ground state.", "In r²SCAN+rVV10, a gap as narrow as this crystal's is often half the real one, or less."]}, "run_times": {"this_property": ["Our DFT code, r²SCAN single point, 2 runs (8 atoms): 7 s (32 k-points) and 16 s (144 k-points) on 4 vCPUs (AMD EPYC).", "Our DFT code, r²SCAN single point with band energies, 2 runs (8 atoms, 75 k-points): 15 s (bands at 39 k-points) and 23 s (bands at 56 k-points) on 4 vCPUs (AMD EPYC).", "Our DFT code, HSE06 single point with band energies (8 atoms, 75 k-points, bands at 3 k-points): 1.8 min on 16 vCPUs (AMD EPYC).", "Our DFT code, r²SCAN single point with band energies (8 atoms, 75 k-points, bands at 4 k-points): 8 s on 4 vCPUs (AMD EPYC).", "Our DFT code, r²SCAN DFPT Γ-point phonons, permittivity and Born charges with their ground state (8 atoms, 144 k-points, further k-points of its own for the field's response): 70 s on 16 vCPUs (AMD EPYC).", "Our DFT code, r²SCAN DFPT Γ-point phonons with their ground state (8 atoms, 600 k-points): 84 s on 16 vCPUs (AMD EPYC).", "pydefect, finite-size charge corrections, 10 runs: 2 to 4 s each on 4 vCPUs, summing to 25 s.", "Its runs, timed or not, include those on the perfect crystal, and any on an element, but not those behind its hull of competing phases."]}}